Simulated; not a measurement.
{"formula": "Li6HgSn", "space_group": "R-3m", "property": "relaxed structure and formation energy", "method": {"name": "r²SCAN", "program": "our DFT code", "known_error": "On alloys and other crystals with few anions or none in our tests, it missed measured formation enthalpies by 0.05 eV per atom and volumes by 1.5% on average. Its competing phases and elements may have used any of our builds. Put on one zero, their energies agreed within 0.13 meV per atom in nine of ten, but about one magnetic run in fifty ended in another state."}, "notes": ["A learned potential took the relaxation's first steps, and DFT finished it. No distortion of lower symmetry was looked for, except any that an order of spins or orbitals brings, so the crystal may be unstable against one.", "The values with spin–orbit coupling rest on a further run, with no atom moved. All the others leave it out. In our tests on six compounds, our DFT code and VASP differed by 0.01 eV per atom on average in the coupling's effect on the formation energy.", "The hull is built from a list of measured and predicted phases of these elements, in the same method. Most of those were relaxed by a learned potential and then loosely by DFT, which in a few left the potential's cell as it was.", "The states at the Fermi level are averaged over about 0.1 eV.", "A label such as Li1 counts that element's sites, in the structure's order.", "Our list of phases has no other structure of this formula, so none was compared.", "r²SCAN puts grey tin, the reference for Sn, about 0.1 eV per atom too far below white tin, the metal (against the real difference in Mehl et al., arXiv:2010.07168). So a metal's formation energy can be about 0.1 eV too high for each Sn atom, as our fit to measured intermetallics also finds, with a wide scatter. That changes its energy above the hull only where elemental Sn is a competing phase."], "values": {"formation_energy_eV_per_atom": -0.362, "energy_above_hull_meV_per_atom": 11, "cohesive_energy_eV_per_atom": 2.01, "band_gap_eV": 0.0, "states_at_fermi_level_per_eV_per_atom": 0.32, "unenhanced_sommerfeld_coefficient_mJ_per_K2_per_mol_of_atoms": 0.76, "density_g_per_cm3": 4.27, "volume_Å3_per_atom": 17.55, "magnetic_order": "none", "formation_energy_with_spin_orbit_eV_per_atom": -0.379, "band_gap_with_spin_orbit_eV": 0.0, "states_at_fermi_level_with_spin_orbit_per_eV_per_atom": 0.3, "dimensions_of_bonding": 3, "is_polar": false, "nearest_neighbours_Å": {"Li–Li": 2.66, "Li–Hg": 2.81, "Li–Sn": 2.84}, "neighbours": {"Li1": "10 Li (4 at 2.66 to 2.78 and 6 at 3.28 to 3.29 Å), 1 Hg at 2.81 Å and 3 Sn at 2.84 Å", "Li2": "8 Li at 2.66 to 2.98 Å and 3 Sn at 3.17 Å", "Li3": "3 Hg at 2.83 Å, 1 Sn at 2.86 Å and 10 Li at 2.92 to 3.28 Å", "Hg": "8 Li (2 at 2.81 and 6 at 2.83 Å) [cube]", "Sn": "14 Li (6 at 2.84, 2 at 2.86 and 6 at 3.17 Å)"}, "lowest_mixture_of_other_formulas": [{"formula": "Li17Sn4", "space_group": "F-43m", "share_of_atoms": 0.656, "formation_energy_eV_per_atom": -0.391, "structure_is_from": "the Materials Project"}, {"formula": "Li5Hg3", "space_group": "R-3m", "share_of_atoms": 0.25, "formation_energy_eV_per_atom": -0.341, "structure_is_by_analogy": true}, {"formula": "Li2Hg", "space_group": "Cmcm", "share_of_atoms": 0.094, "formation_energy_eV_per_atom": -0.327, "structure_is_from": "Alexandria"}], "energy_above_that_mixture_meV_per_atom": 11}, "structure": {"cell": {"a": 4.637, "c": 22.617}, "sites": [["Li", "6c", 0, 0, 0.1243], ["Li", "6c", 0, 0, 0.2419], ["Li", "6c", 0, 0, 0.3736], ["Hg", "3a", 0, 0, 0], ["Sn", "3b", 0, 0, 0.5]], "relaxed_in": "r²SCAN", "before_relaxation": {"source": "a calculated one from the Alexandria database", "space_group": "R-3m", "cell": {"a": 4.653, "c": 22.592}, "sites": [["Li", "6c", 0, 0, 0.1243], ["Li", "6c", 0, 0, 0.2423], ["Li", "6c", 0, 0, 0.3742], ["Hg", "3a", 0, 0, 0], ["Sn", "3b", 0, 0, 0.5]]}}, "notes_on_the_results": {"notes": ["The formation energy is relative to bcc Li, solid Hg and grey Sn.", "The relaxed crystal is itself among the listed phases, one from Alexandria.", "No moments survive from a start with parallel spins."]}, "run_times": {"relaxation_and_ground_state": ["The learned potential PET-MAD, first guess at the structure, which DFT may not use (8 atoms): 13 s on 4 vCPUs (AMD EPYC).", "Our DFT code, r²SCAN single point, 4 runs (8 atoms): from 7 s (256 k-points, light settings) to 19 s (256 k-points, spin-polarised, light settings) on 4 vCPUs (Intel Xeon), summing to 54 s.", "Our DFT code, r²SCAN relaxation (8 atoms, 256 k-points, 5 steps): 12 s on 4 vCPUs (Intel Xeon).", "Our DFT code, r²SCAN single point with band energies (8 atoms, 392 k-points, bands at 154 k-points): 17 s on 4 vCPUs (Intel Xeon).", "Our DFT code, r²SCAN single point with density of states (8 atoms, 196 k-points, 1,568-point k-mesh for the density of states): 21 s on 4 vCPUs (Intel Xeon).", "Our DFT code, r²SCAN+SOC single point with density of states (8 atoms, 196 k-points, 1,568-point k-mesh for the density of states): 11 s on 16 vCPUs (Intel Xeon).", "Together these used 11 vCPU-minutes."]}}